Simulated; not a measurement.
{"formula": "C2H6O2N4", "space_group": "P2_1/c", "property": "relaxed structure and formation energy", "method": {"name": "r²SCAN+rVV10", "program": "dft", "known_error": "On molecular and organic crystals with hydrogen in our tests, none with a Hubbard U, it put 14 formation energies 0.1 eV per atom below their measured enthalpies, and made volumes 5% too small, on average. Its competing phases and elements may have used any of our builds. Put on one zero, their energies agreed within 0.13 meV per atom in nine of ten, but about one magnetic run in fifty ended in another state."}, "notes": ["The hull is built from a list of measured and predicted phases of these elements, in the same method. Most of those were relaxed by a learned potential and then loosely by DFT, which in a few left the potential's cell as it was.", "The formation energy leaves out zero-point energy, which matters with so much hydrogen, and in our tests those of compounds rich in N–H bonds lay 0.06 to 0.19 eV per atom below their measured enthalpies.", "The cohesive energy is relative to free atoms, and not to free molecules.", "An organic compound can lie far above the hull and still keep, since its bonds change only over high barriers.", "A label such as H1 counts that element's sites, in the structure's order.", "The formation energy is relative to graphite, H₂ molecules, O₂ molecules and N₂ molecules.", "Another structure of this formula may hold other molecules, as an isomer does, and then isn't a form of the same compound.", "In a crystal of molecules, the gap in r²SCAN+rVV10 was typically 35 to 45% narrower than by G₀W₀ in our tests."], "structure": {"cell": {"a": 3.583, "b": 11.352, "c": 5.366, "beta": 91.02}, "sites": [["C", "4e", 0.0466, 0.058, 0.066], ["H", "4e", 0.1729, 0.1859, 0.4763], ["H", "4e", 0.3381, 0.5403, 0.8279], ["H", "4e", 0.4549, 0.6904, 0.1937], ["O", "4e", 0.0692, 0.6535, 0.5129], ["N", "4e", 0.2579, 0.0423, 0.27], ["N", "4e", 0.3923, 0.1362, 0.4172]], "relaxed_in": "r²SCAN+rVV10", "before_relaxation": {"source": "a measured one from the Crystallography Open Database", "space_group": "P2_1/c", "cell": {"a": 3.762, "b": 11.652, "c": 5.619, "beta": 92.79}, "sites": [["C", "4e", 0.0484, 0.058, 0.0636], ["H", "4e", 0.2133, 0.1697, 0.448], ["H", "4e", 0.3478, 0.5263, 0.8186], ["H", "4e", 0.4231, 0.6722, 0.1924], ["O", "4e", 0.0667, 0.6523, 0.5121], ["N", "4e", 0.259, 0.0419, 0.262], ["N", "4e", 0.3961, 0.1354, 0.4129]]}}, "values": {"formation_energy_eV_per_atom": -0.355, "energy_above_hull_meV_per_atom": 226, "cohesive_energy_eV_per_atom": 4.23, "band_gap_eV": 3.29, "gap_is_direct": false, "least_direct_gap_eV": 3.33, "density_g_per_cm3": 1.8, "volume_Å3_per_atom": 7.79, "magnetic_order": "none", "dimensions_of_bonding": 0, "is_polar": false, "nearest_neighbours_Å": {"H–N": 1.02, "C–O": 1.23}, "neighbours": {"C": "1 O at 1.23 Å, 1 N at 1.33 Å (O–C–N 126°) and 1 C at 1.53 Å", "H1": "1 N at 1.02 Å, facing 1 O at 2.02 Å (N–H···O 147°)", "H2": "1 N at 1.03 Å, facing 1 N at 1.99 Å (N–H···N 147°)", "H3": "1 N at 1.02 Å, facing 1 O at 2.26 Å (N–H···O 132°)", "O": "1 C at 1.23 Å", "N1": "1 H at 1.03 Å, 1 C at 1.33 Å and 1 N at 1.41 Å (C–N–N 123°)", "N2": "2 H at 1.02 Å (106° apart) and 1 N at 1.41 Å"}, "lowest_mixture_of_other_formulas": [{"formula": "NH4CH2O2N", "space_group": "Ibam", "share_of_atoms": 0.786, "formation_energy_eV_per_atom": -0.731, "structure_is_from": "the Materials Project"}, {"formula": "N2", "space_group": "P4_2/mnm", "share_of_atoms": 0.143, "formation_energy_eV_per_atom": -0.047, "structure_is_from": "the Materials Project"}, {"formula": "C", "share_of_atoms": 0.071}], "energy_above_that_mixture_meV_per_atom": 226}, "measured": ["Measured at an unlisted temperature: a = 3.762 Å, b = 11.652 Å, c = 5.619 Å and β = 92.79° (Ahn et al., Journal of the American Chemical Society, 2006; COD 4110682). The relaxed volume is 11.3% smaller. In the measured cell, the relaxed fractional coordinates put every atom but H within 0.05 Å of its measured place, and every H within 0.30 Å. A measured place of H is often rough, above all where it was found with X-rays, which hardly see H and put it too near the atom that it is bonded to.", "Measured: volume 8.79 Å³/atom (293 K, diffraction).", "Measured: volume 8.57 Å³/atom (296 K, diffraction).", "Measured: volume 8.54 Å³/atom (296 K, diffraction)."], "notes_on_the_results": {"notes": ["DFT reaches this structure both by itself and after a learned potential has taken the relaxation's first steps. No distortion of lower symmetry was looked for, except any that an order of spins or orbitals brings, so the crystal may be unstable against one.", "Its volume ends 11% smaller than in the measured structure from which it began. The calculation leaves out thermal and zero-point expansion.", "The strongest bonds, judged by their lengths, form separate C₂H₆O₂N₄ groups, and the shortest contact between those is H–N at 1.99 Å. Between atoms other than H it is N–N at 2.90 Å.", "Another structure of this formula, a measured one (COD 4110685) in space group P2_1/c too, lies 2 meV per atom below the crystal, which counts as a tie, and its volume is about 3% larger.", "No moments survive from a start with parallel spins.", "The band gap is indirect, from a point near k = (0.22, 0.06, −0.29) to Γ. The least direct gap lies at Γ. Here k is in the reciprocal axes of the conventional cell."]}, "run_times": {"relaxation_and_ground_state": ["r²SCAN+rVV10 single point, 2 runs (28 atoms, 36 k-points, spin-polarised): 11 to 14 s each on 16 vCPUs (Intel Xeon).", "r²SCAN+rVV10 relaxation, 5 runs (28 atoms): from 7 s (42 k-points, 2 steps) to 28 s (36 k-points, 14 steps) on 16 vCPUs (Intel Xeon), summing to 68 s.", "r²SCAN+rVV10 single point with band energies, 2 runs (28 atoms, 42 k-points): 11 s (bands at 109 k-points) and 13 s (bands at 32 k-points) on 16 vCPUs (Intel Xeon).", "Together these used 31 vCPU-minutes."]}}